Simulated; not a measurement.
{"formula": "NbBr4", "space_group": "C2/m", "property": "large polarons", "method": {"name": "r²SCAN+rVV10, by Fröhlich's model and Feynman's solution of it, from the band masses, the Born charges and the vibrations at Γ, with the response to a field in r²SCAN", "program": "dft", "known_error": "In our tests on six simple semiconductors and halides, the electrons' coupling lay within 20% of the value that follows from measurements in five (listed by Devreese, arXiv:cond-mat/0004497) and was half of it in CuCl (whose measured phonon we took from memory), and holes, edges of d or f bands and compounds of Pb, Bi or Po weren't tested."}, "notes": ["Spin–orbit coupling is left out. Where an edge is made of the levels of Br, other than s levels, it can change that carrier's mass severalfold, and the other values change with the mass.", "Masses are in electron masses, at the polar phonons' energy from each band edge, and α is the Fröhlich coupling. The model leaves out short-range forces, which can trap a carrier whatever its α.", "Here k is in the reciprocal vectors of the cell that is given."], "caution": "Some of these results are doubtful; see the notes after them.", "structure": {"cell": {"a": 12.381, "b": 7.158, "c": 8.668, "beta": 131.66}, "sites": [["Nb", "4g", 0, 0.2161, 0], ["Br", "4i", 0.2196, 0, 0.1794], ["Br", "4i", 0.3091, 0, 0.8431], ["Br", "8j", 0.0329, 0.2449, 0.3129]], "relaxed_in": "r²SCAN+rVV10", "starting_structure": "a measured one from the Crystallography Open Database"}, "values": {"electron_frohlich_coupling": 2.0, "electron_polaron_binding_meV": 46, "electron_polaron_mass_m_e": 2.8, "hole_frohlich_coupling": 3.91, "hole_polaron_binding_meV": 94, "hole_polaron_mass_m_e": null, "mean_longitudinal_polar_phonon_meV": 22}, "ground_state": {"method": "r²SCAN+rVV10", "program": "dft", "energy_above_hull_meV_per_atom": 0, "magnetic_order": "none"}, "notes_on_the_results": {"notes": ["ε∞ is 5.27 and ε₀ is 7.83, and 1/ε∞ − 1/ε₀, as a mean over directions, is 0.0562. The longitudinal polar modes that screen most lie between 10 and 39 meV. One mean stands for them only roughly.", "Electrons, at Γ: the conductivity mass is 1.8, and α uses ⟨√m⟩² = 2.0. Summed over the polar modes, α is 2.00, and with a mean phonon of 22 meV the length √(ħ/2mω) is 9.4 Å. The polaron is bound by 45.7 meV, and its mass is 2.8. With the band's anisotropy, the coupling adds to the polaron's mass, to first order, as α = 2.26 would in a round band. By direction and band, the masses run from about 1.2 to 4.5 or more, so one mass stands for them only roughly.", "Holes, at a point near k = (0.5, 0.17, −0.63): the conductivity mass is 8.7, and α uses ⟨√m⟩² = 8.3. Summed over the polar modes, α is 3.91, and with a mean phonon of 23 meV the length √(ħ/2mω) is 4.5 Å. The polaron is bound by 94.1 meV, and its mass is 35. With the band's anisotropy, the coupling adds to the polaron's mass, to first order, as α = 5.97 would in a round band. By direction and band, the masses run from about 2.5 to 36 or more, so one mass stands for them only roughly. The polaron's mass counts as no value, since at so strong a coupling it rises steeply with any error in α, and the carrier may trap itself. At Γ the valence bands are within 0.04 eV of this edge, so these carriers' values are rough.", "Each band within 0.12 eV of an edge is calculated out to 0.4 Å⁻¹ from it, and interpolated smoothly between the calculated directions. The conductivity mass is from the carriers' mean squared speed in those bands, by Boltzmann's weights. Their kT is set to two fifths of the phonons' energy, so that a parabolic band's current would be carried at that energy.", "For the coupling and the range of masses, a band is taken as a parabola in each direction, which understates α and the polaron's mass where it flattens further out. Where it doesn't reach the phonons' energy, the parabola is fitted where it comes nearest to that, and is rough. In the coupling, a split-off band counts by its Boltzmann factor at 300 K, or is left out if it's over 0.04 eV away and flat in some direction. A polaron's mass is the conductivity mass times the factor that Feynman's whole solution gives for the ellipsoid that best fits its band.", "With so narrow a calculated gap, ε∞ and a light band's mass can be far off, and the polarons' values with them.", "The remaining notes are on the crystal's structure and ground state.", "At its size, the gap in r²SCAN+rVV10 is typically 20 to 40% too narrow, by our tests, and can be under half the real one."]}, "run_times": {"this_property": ["r²SCAN+rVV10 finite-difference Γ-point phonons with their ground state (10 atoms, 96 k-points): 85 s on 16 vCPUs (Intel Xeon).", "r²SCAN DFPT permittivity and Born charges with their ground state (10 atoms, 96 k-points, further k-points of its own for the field's response): 22 s on 16 vCPUs (AMD EPYC).", "r²SCAN+rVV10 single point with band energies, 2 runs (10 atoms, 32 k-points): 11 s (bands at 105 k-points) and 23 s (bands at 393 k-points) on 16 vCPUs (Intel Xeon).", "r²SCAN+rVV10 single point with band energies, 3 runs (10 atoms, 32 k-points): from 5 s (bands at 1 k-point) to 6 s (bands at 11 k-points) on 4 vCPUs (AMD EPYC), summing to 16 s.", "r²SCAN+rVV10 single point with band energies (10 atoms, 32 k-points, bands at 393 k-points): 77 s on 4 vCPUs (Intel Xeon).", "Together these used 44 vCPU-minutes."]}}